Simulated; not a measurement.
{"formula": "FeMo2S4", "space_group": "C2/c", "property": "relaxed structure and formation energy", "method": {"name": "r²SCAN", "program": "dft", "known_error": "On compounds other than oxides and halides in our tests, it missed measured formation enthalpies by 0.06 eV per atom and volumes by 1.6% on average. Its competing phases and elements may have used one too. Put on one zero, their energies agreed within 0.13 meV per atom in nine of ten, but about one magnetic run in fifty ended in another state."}, "notes": ["The hull is built from a list of measured and predicted phases of these elements, in the same method. Most of those were relaxed by a learned potential and then loosely by DFT, which in a few left the potential's cell as it was.", "In our tests the cohesive energies of 22 transition metals missed by 0.4 eV per atom on average, and a compound carries its elements' errors in proportion.", "A label such as Mo1 counts that element's sites, in the structure's order.", "The formation energy is relative to ferromagnetic bcc Fe, bcc Mo and orthorhombic S₈.", "r²SCAN's large moments can open a gap in a chalcogenide or pnictide of Fe, Co or Ni that is really a metal, as FeSe is, though a real gap may also be over twice as wide.", "r²SCAN can choose the wrong magnetic order, or give one to a crystal that really has none.", "r²SCAN puts the magnetic metals Cr, Fe and Co too low in energy beside many of their compounds, so this crystal's energy above the hull may be too high."], "structure": {"cell": {"a": 11.9, "b": 6.557, "c": 13.024, "beta": 114.92}, "sites": [["Fe", "8f", 0.241, 0.1232, 0.2496], ["Mo", "8f", 0.0897, 0.1512, 0.9923], ["Mo", "8f", 0.0985, 0.4009, 0.4939], ["S", "8f", 0.0177, 0.1283, 0.1344], ["S", "8f", 0.0387, 0.3807, 0.6466], ["S", "8f", 0.2348, 0.133, 0.8872], ["S", "8f", 0.2471, 0.3797, 0.3948]], "relaxed_in": "r²SCAN", "before_relaxation": {"source": "a measured one from the Crystallography Open Database", "space_group": "Cc", "cell": {"a": 11.815, "b": 6.55, "c": 13.014, "beta": 114.46}, "sites": [["Fe", "4a", 0, 0.1156, 0], ["Fe", "4a", 0.0208, 0.37, 0.5025], ["Mo", "4a", 0.1646, 0.101, 0.2555], ["Mo", "4a", 0.1746, 0.356, 0.7584], ["Mo", "4a", 0.3587, 0.348, 0.2424], ["Mo", "4a", 0.3636, 0.108, 0.7465], ["S", "4a", 0.0106, 0.379, 0.1455], ["S", "4a", 0.0176, 0.12, 0.3565], ["S", "4a", 0.0296, 0.375, 0.8625], ["S", "4a", 0.2276, 0.12, 0.1045], ["S", "4a", 0.2456, 0.371, 0.6145], ["S", "4a", 0.2786, 0.37, 0.3865], ["S", "4a", 0.2956, 0.118, 0.8965], ["S", "4a", 0.4976, 0.37, 0.1385]]}}, "values": {"formation_energy_eV_per_atom": -0.769, "energy_above_hull_meV_per_atom": 69, "cohesive_energy_eV_per_atom": 4.73, "band_gap_eV": 0.3, "gap_is_direct": false, "least_direct_gap_eV": 0.41, "density_g_per_cm3": 5.42, "volume_Å3_per_atom": 16.46, "magnetic_order": "antiferromagnetic", "kind_of_order_is_decided_in_this_method": true, "net_moment_μB_per_formula_unit": 0.0, "dimensions_of_bonding": 3, "is_polar": false, "nearest_neighbours_Å": {"Mo–S": 2.35, "Fe–S": 2.39}, "neighbours": {"Fe": "6 S at 2.39 to 2.52 Å and 2 Mo at 3.07 Å [FeS₆ octahedron, angles 79 to 98°]", "Mo1 and Mo2": "6 S at 2.35 to 2.62 Å, 3 Mo at 2.74 to 2.98 Å and 1 Fe at 3.07 Å [MoS₆ octahedron, uneven bonds, angles 76 to 109°]", "S1": "3 Mo (1 at 2.35 and 2 at 2.44 Å) and 1 Fe at 2.44 Å", "S2": "3 Mo (2 at 2.35 and 1 at 2.38 Å) and 1 Fe at 2.39 Å", "S3": "3 Mo (2 at 2.46 and 1 at 2.62 Å) and 2 Fe at 2.48 and 2.50 Å", "S4": "2 Fe at 2.51 and 2.52 Å and 3 Mo (1 at 2.57, 1 at 2.59 and 1 at 2.60 Å)"}, "shortest_distances_of_other_pairs_Å": {"Fe–Fe": 3.29}, "lowest_mixture_of_other_formulas": [{"formula": "MoS2", "space_group": "P6_3/mmc", "share_of_atoms": 0.857, "formation_energy_eV_per_atom": -0.977, "structure_is_from": "the Materials Project"}, {"formula": "Fe", "share_of_atoms": 0.143}], "energy_above_that_mixture_meV_per_atom": 69}, "measured": ["Measured at an unlisted temperature, in space group Cc: a = 11.815 Å, b = 6.550 Å, c = 13.014 Å and β = 114.46° (Vaqueiro et al., Chemistry of Materials 14, 1201, 2002; COD 4002535). The relaxed volume is 0.5% larger. The relaxed crystal is more symmetric than the measured one: its cell's shape differs by strains of up to 0.6%, and its atoms are displaced by up to 0.07 Å.", "The measured magnetic order of its Fe atoms is antiferromagnetic, by neutron diffraction, on a powder, at low temperature, for the crystal whose published structure has space group Cc (Vaqueiro et al., Chemistry of Materials, 2002).", "The measured ordered moment of its Fe atoms is 3.16 μB, at a low temperature, by neutron diffraction, on a powder, for the crystal whose published structure has space group Cc (Vaqueiro et al., Chemistry of Materials, 2002).", "The measured Néel temperature of its Fe atoms is 110 K, on a powder, for the crystal whose published structure has space group Cc (Vaqueiro et al., Chemistry of Materials, 2002).", "A real order can be non-collinear, or repeat over a longer distance than any of the few arrangements that are calculated.", "An ordered moment that is measured by neutrons includes the orbital part, and in an antiferromagnet is lowered by zero-point fluctuations of the spins, while a calculated one is the spin within a sphere.", "Measured on FeMo2S4 (Cc): volume 16.30 Å³/atom (diffraction)."], "notes_on_the_results": {"notes": ["DFT reaches this structure both by itself and after a learned potential has taken the relaxation's first steps. No distortion of lower symmetry was looked for, except any that an order of spins or orbitals brings, so the crystal may be unstable against one.", "The crystal's relaxation began in space group Cc with 28 atoms in the primitive cell, and ended within 0.03 Å of the higher symmetry of space group C2/c.", "Through its 6 S, Fe shares faces with 2 Mo, edges with 2 Fe, and corners with 12 Mo. Through its 6 S, each Mo shares a face with 1 Fe, edges with 6 Mo, and corners with 6 Fe.", "No other structure of this formula was found to lie lower.", "The band gap is indirect, from Γ to the zone-boundary point k = (1, 0, 0). The least direct gap lies at Γ. Here k is in the reciprocal axes of the conventional cell."]}, "run_times": {"relaxation_and_ground_state": ["The learned potential PET-OMat, first guess at the structure, which DFT may not use (28 atoms): 8 s on 4 vCPUs (AMD EPYC).", "r²SCAN single point, 18 runs: from 19 s (28 atoms, 108 k-points, light settings) to 4.5 min (56 atoms, 54 k-points, spin-polarised, light settings) on 16 vCPUs (AMD EPYC), summing to 30 min.", "r²SCAN relaxation, 5 runs (spin-polarised): from 56 s (28 atoms, 32 k-points, 5 steps) to 6.4 min (28 atoms, 108 k-points, 13 steps) on 16 vCPUs (AMD EPYC), summing to 13 min.", "r²SCAN single point with band energies, 2 runs (28 atoms, 100 k-points, spin-polarised): 72 s (bands at 10 k-points) and 2.0 min (bands at 78 k-points) on 16 vCPUs (AMD EPYC).", "Together these used 12 vCPU-hours."]}}